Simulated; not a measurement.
{"formula": "Hf6MoPt", "space_group": "I4/mmm", "property": "orbital make-up of the electronic states", "method": {"name": "r²SCAN, with Löwdin's projections of the states", "program": "our DFT code", "known_error": "In our tests on 61 crystals, our DFT code and VASP agreed within 0.05 eV on a centre and 1 point on a share nine times in ten, but another choice of orbitals often changes a share by 10 to 60% of itself, and typically moves a centre by 0.1 eV, or by 0.3 for an early metal's d and 0.7 for a metal's p."}, "notes": ["Our DFT code projects the states on free atoms' orbitals, made orthogonal by Löwdin's method, and our own script averages over energy, so counts and shares are approximate.", "A shell's centre is the mean energy of the middle 80% of its filled states, over all its element's atoms, and its marks are the means around their 10% and 90% points. Its count includes its share of the bonds, so a formally empty shell has one too.", "Energies are from the Fermi level, and states are counted down to −12 eV, or −17 for Hf 5d and Mo 4d. A shell may have gaps between its marks, so its centre is a mean and needn't be a level. Weight in a distant band can pull a mark far out, and the centre too.", "Densities of states are of both spins, and are converged to about 5%, except beside narrow peaks and in dips. Those at the Fermi level are averaged over about 0.1 eV, so beside a steep edge they take in its tail.", "The rest of the states lies in shells that aren't named, such as most elements' outer s, or in no orbital, as between the atoms. Most metals' empty p shells aren't projected on, so their neighbours' counts and shares take in part of that weight.", "These states are calculated without spin–orbit coupling, which would split Hf 5d and Pt 5d."], "structure": {"cell": {"a": 4.644, "c": 14.873}, "sites": [["Hf", "4e", 0, 0, 0.2449], ["Hf", "8g", 0, 0.5, 0.1106], ["Mo", "2a", 0, 0, 0], ["Pt", "2b", 0, 0, 0.5]], "relaxed_in": "r²SCAN", "starting_structure": "a calculated one from the Alexandria database"}, "values": {"filled_shells": {"Hf 5d": {"electrons_per_atom": 3.0, "centre_eV": -1.66, "lower_mark_eV": -4.2, "upper_mark_eV": -0.3}, "Mo 4d": {"electrons_per_atom": 5.6, "centre_eV": -1.51, "lower_mark_eV": -3.8, "upper_mark_eV": -0.5}, "Pt 5d": {"electrons_per_atom": 8.8, "centre_eV": -4.41, "lower_mark_eV": -4.9, "upper_mark_eV": -2.6}}, "states_at_the_fermi_level_per_eV_per_atom": 1.04, "mean_states_per_eV_per_atom_in_ranges_from_the_fermi_level": {"−1.5 to 0 eV": 1.22, "−0.3 to 0 eV": 1.04, "0 to 0.3 eV": 0.96, "0 to 1.5 eV": 0.7}, "shares_at_the_fermi_level_percent": {"Hf 5d": 70, "Mo 4d": 11, "Pt 5d": 4, "the rest": 15}, "states_at_the_fermi_level_per_eV_per_atom_of_its_element": {"Hf 5d": 0.96, "Mo 4d": 0.89, "Pt 5d": 0.35}}, "ground_state": {"method": "r²SCAN", "program": "our DFT code", "energy_above_hull_meV_per_atom": 83, "magnetic_order": "none"}, "notes_on_the_results": {"notes": ["Within 1.5 eV of the Fermi level the density of states, per eV and atom and averaged over about 0.1 eV, is highest (1.64) at −0.70 eV. It stays above half of that from −1.63 to +0.58 eV, which reaches beyond those 1.5 eV. Within 1.5 eV of the Fermi level it is lowest (0.35) at +0.85 eV."]}, "run_times": {"this_property": ["Our DFT code, r²SCAN single point with density of states (8 atoms, 8×8×8 k-mesh, 15×15×15 k-mesh for the density of states): 49 s on 16 vCPUs (Intel Xeon)."]}}